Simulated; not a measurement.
{"formula": "Sc4Pd3Cu", "space_group": "P4/mmm", "property": "Bader charges", "method": {"name": "r²SCAN, with Bader's analysis of the density", "program": "our DFT code", "known_error": "In our tests on over 100 crystals, our DFT code's and VASP's mean charges of an element differed by 0.01 e in the median, and by about 0.3 e at most, in perchlorates, where our DFT code's match a calculation with all the electrons."}, "notes": ["A Bader charge is not an oxidation state: in a salt it's usually smaller, and in an alloy it also counts how the atoms share the space.", "Our own script averages the atoms' charges, and gives any maximum of the density on a bond between two like atoms of a non-metal or metalloid to those atoms.", "Electrons between the atoms, as in an electride, count as an atom's unless the density has a maximum there."], "values": {"mean_charges_e": {"Sc": 1.57, "Pd": -1.62, "Cu": -1.44}, "mean_basin_volumes_Å3": {"Sc": 11.1, "Pd": 24.9, "Cu": 22.2}}, "structure": {"cell": {"a": 3.291, "c": 13.032}, "sites": [["Sc", "2g", 0, 0, 0.126], ["Sc", "2g", 0, 0, 0.3782], ["Pd", "1c", 0.5, 0.5, 0], ["Pd", "2h", 0.5, 0.5, 0.2494], ["Cu", "1d", 0.5, 0.5, 0.5]], "relaxed_in": "r²SCAN", "starting_structure": "a calculated one from the Alexandria database"}, "ground_state": {"method": "r²SCAN", "program": "our DFT code", "energy_above_hull_meV_per_atom": 0, "magnetic_order": "none"}, "run_times": {"this_property": ["Our DFT code, r²SCAN single point with Bader charges (8 atoms, 676 k-points): 22 s on 4 vCPUs (AMD EPYC)."]}}